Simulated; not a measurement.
{"formula": "Ca5GeSe6", "space_group": "C2/m", "property": "band gap under pressure", "method": {"name": "r²SCAN+rVV10, from cells of slightly less and more volume with the shape and atoms relaxed, at 0 K", "program": "dft", "known_error": "In our tests of r²SCAN on nine mostly stiff crystals without moments, the gap's dE/d ln V was on average 1.0 eV from the measured one and its dE/dP 7 meV per GPa, though a soft crystal's error per GPa can be many times that."}, "notes": ["The remaining notes are on the crystal's structure and ground state.", "The gap in r²SCAN+rVV10 is typically 20 to 30% too narrow, by our tests."], "structure": {"cell": {"a": 7.191, "b": 12.453, "c": 7.19, "beta": 109.47}, "sites": [["Ca", "2a", 0, 0, 0], ["Ca", "4g", 0, 0.3338, 0], ["Ca", "4h", 0, 0.1667, 0.5], ["Ge", "2d", 0, 0.5, 0.5], ["Se", "4i", 0.2543, 0, 0.7459], ["Se", "8j", 0.2461, 0.3361, 0.7469]], "relaxed_in": "r²SCAN+rVV10", "starting_structure": "a calculated one from the Alexandria database"}, "values": {"gap_slope_with_pressure_meV_per_GPa": -65.7, "gap_slope_with_log_volume_eV": 3.63, "least_direct_gap_slope_with_log_volume_eV": 3.33, "hydrostatic_bulk_modulus_GPa": 55.2}, "ground_state": {"method": "r²SCAN+rVV10", "program": "dft", "energy_above_hull_meV_per_atom": 40, "band_gap_eV": 2.48, "magnetic_order": "none"}, "notes_on_the_results": {"notes": ["With 2% less and more volume (steps of 0.02 in ln V), and the shape and atoms relaxed, the pressure changes by +1.15 and −1.06 GPa, which is a bulk modulus of 55.2 GPa. Each 1% of volume changes a by 0.33%, b by 0.34% and c by 0.33%, and the angles too.", "The r²SCAN+rVV10 gap changes by −74 meV when squeezed and by +71 meV when stretched, so dE/d ln V is 3.63 eV and dE/dP is −65.7 meV per GPa.", "The least direct gap changes by −68 meV when squeezed and by +65 meV when stretched, so its dE/d ln V is 3.33 eV and its dE/dP is −60.2 meV per GPa."]}, "run_times": {"this_property": ["r²SCAN+rVV10 relaxation in a fixed cell, 7 runs (12 atoms, 135 k-points): from 11 s (1 step) to 23 s (3 steps) on 16 vCPUs (AMD EPYC), summing to 1.8 min.", "r²SCAN+rVV10 single point with band energies, 3 runs (12 atoms, bands at 27 k-points): from 17 s (32 k-points) to 19 s (36 k-points) on 4 vCPUs (AMD EPYC), summing to 53 s.", "Together these used 33 vCPU-minutes."]}}